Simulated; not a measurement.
{"formula": "Cu2O(SeO3)", "space_group": "P2_1/c", "property": "electronic permittivity and Born charges", "method": {"name": "HSE06 perturbation theory, with the ions held, on the structure from r²SCAN, in its magnetic order", "program": "dft", "known_error": "In our tests of HSE06 on 15 magnetic insulators, beside four in which it gave no value or didn't finish, the electronic permittivity was typically 6% from the measured one, and no crystal's mean error was much over 10%, except in two compounds of Eu, whose values were 20 and 51% too high."}, "notes": ["The indices and the reflectance, at normal incidence, hold well below the gap and above the vibrations, and the polarisability is by Clausius and Mossotti's relation. A single permittivity is a mean over directions, and the single index and the reflectance follow from the mean electronic permittivity. The principal indices are listed lowest first, and the birefringence is their spread.", "Tensors have x along a and y in the plane of a and b, and a Born tensor is that of the atom at its site's listed position, with a row for each direction of the field. An element's sites are numbered in the structure's order.", "The structure's stability wasn't tested in HSE06.", "The remaining notes are on the crystal's structure and ground state.", "r²SCAN can choose the wrong magnetic order, or give one to a crystal that really has none."], "caution": "Some of these results are doubtful; see the notes after them.", "values": {"electronic_permittivity": 3.9, "refractive_index": 1.97, "principal_refractive_indices": [1.948, 1.966, 2.007], "birefringence": 0.059, "reflectance_below_the_gap": 0.107, "electronic_polarisability_Å3_per_formula_unit": 10.3, "electronic_permittivity_tensor": [[4.03, 0, 0.01], [0, 3.86, 0], [0.01, 0, 3.8]], "born_charges_e": [{"site": "Cu1", "mean": 1.77, "tensor": [[2.45, -0.47, -0.2], [-0.25, 1.58, -0.71], [-0.64, -0.33, 1.27]]}, {"site": "Cu2", "mean": 1.82, "tensor": [[2.31, 0.68, 0.33], [0.12, 1.85, -0.46], [0.65, -0.26, 1.29]]}, {"site": "Cu3", "mean": 2.1, "tensor": [[1.52, -0.01, 0.03], [0.13, 2.54, 0.14], [-0.21, -0.1, 2.22]]}, {"site": "Se", "mean": 2.75, "tensor": [[3.38, -0.19, -0.08], [0.05, 2.09, 0.72], [0.21, 0.5, 2.78]]}, {"site": "O1", "mean": -1.65, "tensor": [[-1.06, 0, -0.24], [-0.17, -1.35, -0.74], [-0.07, 0.14, -2.54]]}, {"site": "O2", "mean": -1.78, "tensor": [[-2.08, -0.03, -0.04], [0, -1.7, 0.14], [0.03, 0.03, -1.57]]}, {"site": "O3", "mean": -1.63, "tensor": [[-1.9, -0.99, 0.07], [-0.37, -1.76, -0.08], [0.33, 0.45, -1.22]]}, {"site": "O4", "mean": -1.58, "tensor": [[-2.24, 1.01, 0.19], [0.31, -1.54, -0.15], [-0.3, 0.09, -0.96]]}]}, "structure": {"cell": {"a": 6.98, "b": 5.97, "c": 10.757, "beta": 128.04}, "sites": [["Cu", "2a", 0, 0, 0], ["Cu", "2b", 0.5, 0, 0], ["Cu", "4e", 0.0063, 0.2039, 0.2582], ["Se", "4e", 0.3334, 0.5769, 0.0972], ["O", "4e", 0.0884, 0.5626, 0.8974], ["O", "4e", 0.1526, 0.0331, 0.8996], ["O", "4e", 0.2357, 0.7162, 0.6551], ["O", "4e", 0.4534, 0.2142, 0.4022]], "relaxed_in": "r²SCAN", "starting_structure": "a calculated one from the Materials Project"}, "ground_state": {"method": "r²SCAN", "program": "dft", "energy_above_hull_meV_per_atom": 0, "magnetic_order": "antiferromagnetic"}, "notes_on_the_results": {"notes": ["Where the gap without exact exchange is narrow or closed, as it is here, HSE06's electronic permittivity can be far off.", "The remaining notes are on the crystal's structure and ground state.", "Without a U, the gap in r²SCAN of a compound with moments on an open d shell can be several times too narrow."]}, "run_times": {"this_property": ["HSE06 single point (28 atoms, 24 k-points, spin-polarised): 85 s on 16 vCPUs (AMD EPYC).", "HSE06 DFPT permittivity and Born charges with their ground state (28 atoms, 24 k-points, spin-polarised): 48 min on 32 vCPUs (AMD EPYC).", "Together these used 26 vCPU-hours."]}}